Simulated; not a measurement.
{"formula": "Mg2CoRhSb2", "space_group": "Ibam", "property": "magnetic ground state among collinear orders", "method": {"name": "r²SCAN", "program": "dft", "known_error": "On metals of V to Ni other than oxides and halides in our tests, it told rightly whether a magnet has a net moment or is an antiferromagnet in 82 of 96, made strong magnets' net moments 14% too large on average, and gave moments to 13 of 22 that have no magnetic order. Its competing phases and elements may have used any of our builds. Put on one zero, their energies agreed within 0.13 meV per atom in nine of ten, but about one magnetic run in fifty ended in another state."}, "notes": ["The moments are spins alone, and a site's is that within a sphere whose radius is about 0.4 of its atom's shortest bond.", "The values with spin–orbit coupling rest on a further run, with no atom moved and the spins started along c. All the others leave it out.", "The polarisation is averaged over about 0.1 eV.", "Moments that are too large can reverse the polarisation's sign, as they do in iron.", "r²SCAN puts the magnetic metals Cr, Fe and Co too low in energy beside many of their compounds, so one that has been made can seem unstable, most of all where that element is among its competing phases.", "In our tests r²SCAN made most magnetic metals' net moments too large, a few by over half. A weak moment can be several times too large, and even a large one may not be real."], "caution": "Some of these results are doubtful; see the notes after them.", "values": {"magnetic_order": "ferromagnetic", "kind_of_order_is_decided_in_this_method": false, "net_moment_μB_per_formula_unit": 1.2, "magnetisation_T": 0.12, "site_moments_μB": {"Co": 1.24, "Rh": 0.05}, "spin_polarisation_at_fermi_level_percent": 32, "with_spin_orbit": {"sizes_of_spin_moments_μB": {"Co": 1.22}, "net_spin_moment_μB_per_formula_unit": 1.18}, "without_it_on_the_same_k_points": {"sizes_of_spin_moments_μB": {"Co": 1.22}, "net_spin_moment_μB_per_formula_unit": 1.18}, "list_of_orders": [{"order": "parallel spins", "energy_meV_per_magnetic_atom": 0}, {"order": "spins opposed in none of the Co–Co pairs at 3.01 Å, none at 6.10 Å and all at 6.90 Å", "energy_meV_per_magnetic_atom": 6.0}, {"order": "spins opposed in none of the Co–Co pairs at 3.01 Å, half at 6.10 Å and 1/4 at 6.90 Å", "energy_meV_per_magnetic_atom": 12.7}, {"order": "spins opposed in none of the Co–Co pairs at 3.01 Å, all at 6.10 Å and half at 6.90 Å", "energy_meV_per_magnetic_atom": 17.6}, {"order": "spins opposed in all of the Co–Co pairs at 3.01 Å, none at 6.10 Å and none at 6.90 Å", "energy_meV_per_magnetic_atom": 37}]}, "structure": {"cell": {"a": 6.098, "b": 12.39, "c": 6.013}, "sites": [["Mg", "8j", 0.2428, 0.3612, 0], ["Co", "4a", 0, 0, 0.25], ["Rh", "4b", 0.5, 0, 0.25], ["Sb", "8j", 0.2307, 0.1264, 0]], "relaxed_in": "r²SCAN", "starting_structure": "a calculated one from the Alexandria database"}, "ground_state": {"method": "r²SCAN", "program": "dft", "energy_above_hull_meV_per_atom": 55}, "notes_on_the_results": {"notes": ["By their coarse meshes of k-points, the list's energies can be several meV off.", "The magnetic order is undecided, since the lowest states are too close to rank with confidence. One of them has opposed spins and no net moment, and the values are for another.", "This is the lowest state found from ten collinear starts. The list's distances and energies, per Co, are from rougher runs with fewer k-points, on the structure relaxed from parallel spins. With the full k-points, and relaxed only where that promised a gain, the best other state lies 2.0 meV per Co higher. The list leaves out further states, from +26 up."]}}